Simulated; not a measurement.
{"formula": "Rb4Ca3Cl10", "space_group": "I4/mmm", "property": "spin–orbit splittings at the band edges", "method": {"name": "r²SCAN with spin–orbit coupling", "program": "dft", "known_error": "In our tests on 11 semiconductors with no atom heavier than tellurium, r²SCAN's split-off energies were typically 5% under the measured ones (in Carrier and Wei, arXiv:cond-mat/0403409), while its gaps are usually too narrow, and its spin splittings have had only one test against measurement (Sakano et al., arXiv:1205.3005)."}, "notes": ["The bands, and so the gap, were made self-consistent with spin–orbit coupling, with no atom moved.", "The crystal has an inversion, which with time reversal keeps every level twofold, so no band's spins are split.", "Coordinates of k are in the reciprocal axes of the conventional cell.", "The remaining notes are on the crystal's structure and ground state.", "The gap of a halide in r²SCAN+rVV10 is typically 25 to 35% too narrow, by our tests."], "values": {"r²SCAN_gap_without_the_coupling_eV": 5.74, "r²SCAN_gap_with_the_coupling_eV": 5.74, "valence_top_at": "zone-boundary point k = (0.5, 0.5, 0)", "conduction_bottom_at": "Γ", "valence_spin_splitting_meV": 0, "valence_spin_splitting_coefficient_α_eV_Å": 0, "conduction_spin_splitting_meV": 0, "conduction_spin_splitting_coefficient_α_eV_Å": 0}, "structure": {"cell": {"a": 5.316, "c": 37.478}, "sites": [["Rb", "4e", 0, 0, 0.2992], ["Rb", "4e", 0, 0, 0.4307], ["Ca", "2a", 0, 0, 0], ["Ca", "4e", 0, 0, 0.1432], ["Cl", "4c", 0, 0.5, 0], ["Cl", "4e", 0, 0, 0.0712], ["Cl", "4e", 0, 0, 0.2142], ["Cl", "8g", 0, 0.5, 0.1398]], "relaxed_in": "r²SCAN+rVV10", "starting_structure": "a calculated one from the Alexandria database"}, "ground_state": {"method": "r²SCAN+rVV10", "program": "dft", "energy_above_hull_meV_per_atom": 21, "magnetic_order": "none"}, "notes_on_the_results": {"notes": ["Without the coupling, neither edge is a threefold level that lies clear of the other bands, so no split-off energy is given."]}, "run_times": {"this_property": ["r²SCAN single point, 2 runs (17 atoms): 12 s (25 k-points) and 16 s (81 k-points) on 4 vCPUs (AMD EPYC).", "r²SCAN single point with band energies (17 atoms, 25 k-points, bands at 30 k-points): 9 s on 16 vCPUs (AMD EPYC).", "r²SCAN single point with band energies (17 atoms, 25 k-points, bands at 12 k-points): 10 s on 4 vCPUs (AMD EPYC).", "r²SCAN+SOC single point with band energies (17 atoms, 25 k-points, with a search for the band edges over many further k-points): 19 s on 16 vCPUs (AMD EPYC).", "Together these used 10 vCPU-minutes."]}}